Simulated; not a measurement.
{"formula": "Ba3TiS5", "space_group": "I4/mcm", "property": "vacancy", "of": {"defect": "Ti vacancy", "charge": 0}, "method": {"name": "r²SCAN+rVV10 supercell, relaxed in a fixed cell", "program": "dft", "known_error": "In 25 pure metals the vacancy's energy was 0.3 eV from the measured one on average and up to 1.1 eV off, and five vacancies other than O's in compounds with a gap were 0.2 to 1.1 eV too low; no alloy or metallic compound was checked, and of magnetic compounds only two oxides, whose O vacancies were 0.3 and 0.9 eV too high."}, "notes": ["It is in a supercell of 72 atoms that repeats every 11.9 Å.", "In the compound the chemical potential of Ti is at most its element's, and wherever it is lower, the vacancy costs less by as much.", "Only the neutral defect was calculated, though in a crystal with a gap a charged one may cost less.", "The remaining notes are on the crystal's structure and ground state.", "The gap in r²SCAN+rVV10 is typically 20 to 30% too narrow, by our tests."], "caution": "Some of these results are doubtful; see the notes after them.", "structure": {"cell": {"a": 8.421, "c": 13.869}, "sites": [["Ba", "4a", 0, 0, 0.25], ["Ba", "8h", 0.1612, 0.6612, 0], ["Ti", "4b", 0, 0.5, 0.25], ["S", "4c", 0, 0, 0], ["S", "16l", 0.1492, 0.6492, 0.3478]], "relaxed_in": "r²SCAN+rVV10", "starting_structure": "a measured one from the Crystallography Open Database"}, "values": {"formation_energy_with_its_atom_put_in_its_element_eV": 6.87, "element_as": "ω-Ti (space group P6/mmm, lower in r²SCAN+rVV10 than its usual form)", "change_of_net_moment_muB": 0.0}, "ground_state": {"method": "r²SCAN+rVV10", "program": "dft", "energy_above_hull_meV_per_atom": 0, "magnetic_order": "none"}, "notes_on_the_results": {"notes": ["With no atom moved, it would take 10.02 eV in a run without spin, and perhaps far less with spin. In the unrelaxed cell, electrons or holes crowd the bands, for which our own rough estimate has taken 0.15 eV off. Without such corrections, relaxing gains 3.30 eV.", "Relaxing moves the nearest atoms: 4 S by 0.39 Å inwards. The distances that shorten by 0.4 Å or more, to under 3.6 Å, are 2 S–S from 3.55 to 2.12 Å.", "The crystal's gap in r²SCAN+rVV10 is 1.65 eV, and the vacancy leaves no level deep in it, and no free electrons or holes.", "A learned potential (PET-OMat) gave DFT its first guess. It also pushed the atoms around this vacancy to look for other minima, and the lowest that it reached in that way led DFT to the same energy as another starting structure. From the undistorted crystal, DFT reached the same energy. Five further starting structures for DFT had a new bond or two between the vacancy's anions, or one anion moved into the empty site. Those gave no clearly lower form. Also relaxed: the same site from a starting structure with an anion in the empty site, 0.40 eV higher (its largest move is S's 2.75 Å and its shortest new contact is S–S at 2.15 Å); the same site from a starting structure with bonded anions, 0.94 eV higher (its largest move is S's 0.84 Å and its shortest new contact is S–S at 2.12 Å); the same site from a starting structure with bonded anions, 1.31 eV higher (its largest move is S's 1.06 Å and its shortest new contact is S–S at 1.97 Å)."]}, "run_times": {"this_property": ["The learned potential PET-OMat, relaxations of a supercell with a vacancy (71 atoms, 1 defect position): 49 s on 16 vCPUs (AMD EPYC).", "r²SCAN+rVV10 relaxation in a fixed cell, 9 runs (4 k-points): from 23 s (71 atoms, 6 steps) to 60 s (71 atoms, 10 steps) on 16 vCPUs (AMD EPYC), summing to 5.4 min.", "r²SCAN+rVV10 single point, 18 runs (71 atoms): from 12 s (4 k-points) to 38 s (4 k-points, spin-polarised) on 16 vCPUs (AMD EPYC), summing to 8.7 min.", "r²SCAN+rVV10 single point, 2 runs (18 atoms): 12 s (16 k-points) and 14 s (32 k-points) on 4 vCPUs (AMD EPYC).", "Together these used 4.0 vCPU-hours.", "Its runs, timed or not, include those on the perfect crystal, but not any shared ones behind its element's energy."]}}